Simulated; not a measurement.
{"formula": "V2MoO8", "space_group": "C2/m", "property": "surface energy and band edges", "of": {"face": "(5 0 1)", "terminations": ["O (out of MoO4), with 2 O (out of MoO4) at 1.36 Å, VO2 at 1.49 Å, VO2 at 2.59 Å, MoO3 (out of MoO4) at 2.72 Å and VO2 at 2.85 Å beneath it as cut", "O (out of MoO4), with MoO2 (out of MoO4) at 1.36 Å, VO2 at 1.49 Å, VO2 at 2.59 Å, MoO3 (out of MoO4) at 2.72 Å and VO2 at 2.85 Å beneath it as cut"]}, "method": {"name": "r²SCAN on a slab", "program": "dft"}, "notes": ["The cut isn't flat, but goes round some atoms.", "The cut breaks 6.9 Mo–O (1.89 to 1.93 Å) and 4.0 V–O (2.27 Å) bonds per nm², for the two new faces together.", "The slab's two sides differ, so its energy and stress are their means, and any pair of numbers is in the order of the terminations.", "The slab is bare and stoichiometric. A learned potential (PET-OMat) chose its cut.", "The remaining notes are on the crystal's structure and ground state.", "A real form can lie above another if it is made at high pressure or temperature. DFT can also misrank two forms, as r²SCAN puts rutile above anatase, and hcp Co above bcc."], "caution": "Some of these results are doubtful; see the notes after them.", "values": {"mean_surface_energy_J_per_m2": null, "ionisation_energy_eV": null, "electron_affinity_eV": null}, "structure": {"cell": {"a": 19.188, "b": 3.71, "c": 3.857, "beta": 90.21}, "sites": [["V", "4i", 0.1896, 0, 0.0909], ["Mo", "2a", 0, 0, 0], ["O", "2b", 0, 0.5, 0], ["O", "2c", 0, 0, 0.5], ["O", "4i", 0.0987, 0, 0.0044], ["O", "4i", 0.189, 0, 0.5025], ["O", "4i", 0.2913, 0, 0.9935]], "relaxed_in": "r²SCAN", "starting_structure": "a calculated one from the Materials Project", "slab": {"atoms": 132, "thickness_A": 16.3, "surface_cell": {"a": 3.71, "b": 27.25, "gamma": 90.0}}}, "ground_state": {"method": "r²SCAN", "program": "dft", "energy_above_hull_meV_per_atom": 72, "magnetic_order": "none"}, "notes_on_the_results": {"notes": ["As cut, the slab seems to have an electric field inside, from a polar cut or from charge that passes between its sides, and it wasn't relaxed. Another termination of this face needn't have one. Such a field tilts a slab's levels, and makes its energy depend on its thickness. So its figures are unreliable, and none is given as a value.", "The remaining notes are on the crystal's structure and ground state.", "Another structure of this formula, one from the Materials Project in space group Cm, lies 48 meV per atom below the crystal.", "In r²SCAN, a gap as narrow as this crystal's is often half the real one, or less."], "on_the_method": {"known_error": "None applies, since it gives no value."}}, "run_times": {"this_property": ["The learned potential PET-OMat, first guess at the structure, which DFT may not use (11 atoms): 8 s on 4 vCPUs (AMD EPYC).", "The learned potential PET-OMat, screening and relaxations of candidate slabs, 3 runs (at most 128 atoms): from 2.3 min (1 face) to 12 min (15 faces) on 16 vCPUs (AMD EPYC), summing to 17 min.", "r²SCAN single point, 16 runs: from 15 s (11 atoms, 400 k-points) to 7.3 min (132 atoms, 30 k-points, cell with vacuum) on 16 vCPUs, summing to 38 min.", "r²SCAN single point (11 atoms, 240 k-points): 18 s on 4 vCPUs (AMD EPYC).", "r²SCAN relaxation in a fixed cell, 6 runs (cell with vacuum): from 73 s (88 atoms, 6 k-points, 10 steps) to 7.6 min (132 atoms, 20 k-points, 10 steps) on 16 vCPUs (AMD EPYC), summing to 17 min.", "HSE06 single point with band energies (11 atoms, 100 k-points, bands at 1 k-point): 16 s on 16 vCPUs (AMD EPYC).", "HSE06 single point, 2 runs: 53 s (11 atoms, 100 k-points) and 2.9 h (66 atoms, 6 k-points, cell with vacuum) on 16 vCPUs.", "r²SCAN single point with band energies, 2 runs (11 atoms, bands at 1 k-point): 8 s (100 k-points) and 10 s (192 k-points) on 4 vCPUs (AMD EPYC).", "HSE06 single point, unfinished (88 atoms, 6 k-points, cell with vacuum): 5.0 h on 32 vCPUs (Intel Xeon).", "Together these used 227 vCPU-hours.", "These runs were for 5 cuts of its faces together."]}}